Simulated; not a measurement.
{"material": "amorphous Si₇₁B₂₂H₇ at 2.265 g/cm³", "family": "covalent amorphous films", "design": {"base": "Si", "second": "B", "second_percent": 22, "third": "H", "third_percent": 7, "fourth": null, "fourth_percent": 0, "packing": 98}, "nominal_atomic_percent": {"B": 22.0, "H": 7.0, "Si": 71.0}, "method": "One cell of this glass, which learned potentials quenched from the melt and DFT then relaxed. One cell's values scatter about the glass's. Springs hindered gas molecules from forming while it was hot, and where there is Si they also hinder any O from bonding to C or H. The density is an input. So fast a quench leaves far more dangling bonds than a real film has, and the composition may really crystallise or unmix. VASP then calculated the cells in r²SCAN+rVV10 at one k-point, without spin. A cell counts as relaxed if no force is over 0.15 eV/Å. A learned potential proposes how the ions follow a strain or a field, and directions in which it slides are pinned. That can leave one cell's modulus a fifth too high. The moduli are Voigt's averages, an upper bound. Neighbours are counted within 0.4 Å of the sum of their covalent radii but not across four-membered rings, and their means are over the atoms other than hydrogen. The mean bond length averages each kind of bond's median, and leaves out bonds to hydrogen. The formation energy is from the elements' crystals and molecules, whose runs had their own cutoff and k-meshes, with no correction. The electrons' responses are plain r²SCAN's. The spectrum is of independent electrons on a finer mesh, with the empty bands raised by HSE06's shift. The index is at 633 nm, from ε∞ in a finite field, with that spectrum's dispersion. A defect's absorption can pull a cell's index below √ε∞.", "check_against_measurements": {"summary": "Against measurements on deposited films, at their measured densities, this method's mean error, and its root-mean-square error in a change, were: Young's modulus 15% high and 31% (9 cases, and 4 with no value); index 31% high and 76% (10 cases, and 7 with no value); dielectric constant κ 4% low and 23% (13 cases, and 1 with no value). Over amorphous materials of all sorts, they were 1% high and 2% for 50 bond lengths, and 1% high and 13% for 53 coordination numbers. The index did no better than predicting no change. No formation energy or thermal conductivity was compared.", "properties": {"Young's modulus": {"bar": "missed, with an error in a change of 31%, against a bar of 22% and 143% for predicting no change", "least_change_taken_as_resolved": "37%"}, "dielectric constant κ": {"bar": "missed, with an error in a change of 23%, against a bar of 15% and 40% for predicting no change", "least_change_taken_as_resolved": "27%"}, "mean bond length": {"bar": "missed, with an error in a change of 2.7% among films, against a bar of 2% and 22% for predicting no change", "least_change_taken_as_resolved": "4%"}, "mean coordination number": {"bar": "missed, with an error in a change of 13% (15% among films), against a bar of 10% and 69% for predicting no change", "least_change_taken_as_resolved": "17%"}}, "failed": {"refractive index": "an error in a change of 76%, against a bar of 3.5% and 18% for predicting no change"}}, "doubts": ["Its gap in r²SCAN is under 0.25 eV on the spectrum's finer mesh, and defect levels often inflate such a cell's ε∞, which here is 15.2."], "atoms_in_the_cell": {"B": 23, "H": 7, "Si": 74}, "density_g_per_cm3": 2.265, "youngs_modulus_gpa": 127.509, "mean_coordination": 4.485, "mean_bond_length_angstrom": 2.191, "formation_energy_ev_per_atom": 0.219, "pressure_gpa": 0.047, "bulk_modulus_gpa": 86.037, "shear_modulus_gpa": 50.882, "electronic_dielectric_constant": 15.243, "hse06_gap_between_levels_at_gamma_ev": 0.669, "failures": [], "structure_from_the_learned_potential": {"cubic_cell_side_angstrom": 11.961, "positions_angstrom": {"B": [[10.263, 5.196, 1.581], [5.305, 3.355, 4.496], [0.667, 9.631, 6.864], [6.873, 2.672, 4.014], [11.629, 9.446, 8.315], [4.949, 1.892, 2.01], [1.358, 6.545, 8.045], [4.752, 4.551, 3.257], [11.696, 5.852, 7.914], [10.927, 9.467, 6.67], [6.703, 1.771, 2.511], [10.093, 6.827, 7.91], [4.124, 2.894, 3.206], [7.42, 3.425, 2.516], [10.095, 8.624, 8.039], [10.116, 7.88, 6.448], [10.637, 5.902, 0.03], [5.403, 1.776, 3.693], [0.682, 6.176, 6.474], [6.044, 4.602, 2.02], [6.511, 4.415, 3.728], [10.838, 6.233, 6.441], [4.534, 3.633, 1.653]], "H": [[5.162, 0.781, 4.295], [2.993, 2.643, 3.455], [6.269, 5.603, 1.433], [5.358, 11.155, 1.814], [9.15, 7.971, 5.766], [7.351, 0.792, 2.317], [11.579, 10.329, 9.108]], "Si": [[3.472, 9.226, 9.119], [7.057, 4.345, 9.018], [3.655, 2.795, 9.936], [7.609, 7.593, 0.726], [2.789, 11.275, 3.458], [11.627, 7.542, 9.235], [4.495, 9.978, 4.515], [3.538, 11.286, 8.118], [1.074, 3.623, 0.382], [10.186, 2.549, 7.891], [2.179, 7.538, 0.228], [1.793, 6.808, 2.447], [2.516, 2.745, 6.439], [0.599, 0.558, 9.11], [3.246, 6.023, 8.756], [3.364, 3.962, 0.015], [1.942, 0.796, 5.185], [5.19, 11.023, 6.54], [8.334, 9.43, 8.669], [3.689, 6.111, 11.091], [8.875, 6.407, 2.451], [5.631, 7.59, 11.317], [1.586, 8.502, 8.141], [8.241, 9.646, 1.711], [11.253, 4.277, 10.973], [0.572, 1.41, 0.969], [10.151, 1.245, 1.29], [4.802, 3.014, 6.457], [9.416, 11.117, 0.285], [0.162, 7.986, 5.649], [7.972, 11.249, 5.116], [10.171, 1.407, 5.879], [0.492, 3.769, 3.938], [6.784, 9.877, 3.601], [4.171, 0.105, 1.73], [6.141, 1.159, 7.11], [9.76, 2.453, 11.186], [1.843, 4.836, 5.463], [3.785, 9.093, 11.435], [7.12, 9.743, 6.704], [9.974, 8.378, 2.645], [4.626, 7.676, 7.796], [4.453, 7.745, 5.368], [7.712, 5.904, 4.41], [8.264, 3.545, 7.17], [8.531, 11.349, 9.978], [8.394, 6.283, 8.982], [10.291, 3.23, 4.402], [10.236, 11.024, 5.453], [0.678, 10.409, 2.524], [9.418, 3.438, 2.216], [1.42, 11.456, 7.076], [6.633, 7.82, 9.132], [11.624, 9.983, 0.288], [4.38, 0.57, 9.912], [9.419, 4.987, 5.685], [3.387, 11.368, 11.667], [7.433, 2.738, 10.702], [0.653, 1.512, 3.385], [1.664, 2.638, 8.664], [10.957, 11.839, 3.344], [6.681, 0.825, 9.497], [11.786, 7.597, 11.575], [1.098, 11.664, 11.302], [0.278, 5.039, 2.058], [6.769, 7.984, 5.057], [11.76, 4.044, 8.721], [4.765, 4.227, 8.441], [10.25, 0.914, 9.478], [7.802, 1.703, 5.526], [9.081, 6.721, 11.153], [0.222, 8.32, 3.357], [3.432, 5.96, 4.05], [6.311, 2.925, 0.849]]}}, "structure_relaxed_by_dft": {"cubic_cell_side_angstrom": 11.961, "positions_angstrom": {"B": [[10.271, 5.205, 1.544], [5.301, 3.361, 4.495], [0.681, 9.648, 6.864], [6.865, 2.668, 4.015], [11.627, 9.46, 8.33], [4.92, 1.883, 2.022], [1.362, 6.573, 8.052], [4.752, 4.558, 3.253], [11.707, 5.828, 7.918], [10.94, 9.468, 6.669], [6.686, 1.753, 2.518], [10.095, 6.831, 7.91], [4.112, 2.901, 3.216], [7.415, 3.414, 2.509], [10.088, 8.622, 8.042], [10.145, 7.869, 6.431], [10.554, 5.918, 11.945], [5.384, 1.772, 3.701], [0.693, 6.154, 6.47], [6.041, 4.593, 2.009], [6.513, 4.417, 3.718], [10.838, 6.193, 6.44], [4.52, 3.626, 1.656]], "H": [[5.14, 0.781, 4.32], [2.976, 2.675, 3.483], [6.269, 5.578, 1.39], [5.376, 11.158, 1.784], [9.168, 7.961, 5.749], [7.322, 0.762, 2.308], [11.544, 10.349, 9.122]], "Si": [[3.479, 9.268, 9.105], [7.056, 4.302, 8.992], [3.655, 2.803, 9.956], [7.544, 7.612, 0.713], [2.814, 11.236, 3.445], [11.652, 7.554, 9.215], [4.517, 9.975, 4.518], [3.515, 11.336, 8.106], [1.047, 3.65, 0.406], [10.226, 2.537, 7.903], [2.141, 7.528, 0.229], [1.776, 6.788, 2.456], [2.531, 2.726, 6.444], [0.589, 0.577, 9.095], [3.256, 6.028, 8.747], [3.339, 3.967, 0.026], [1.953, 0.783, 5.183], [5.199, 11.024, 6.566], [8.337, 9.413, 8.723], [3.649, 6.104, 11.09], [8.845, 6.385, 2.39], [5.567, 7.599, 11.3], [1.599, 8.53, 8.134], [8.285, 9.644, 1.715], [11.224, 4.283, 10.984], [0.558, 1.425, 0.946], [10.16, 1.184, 1.368], [4.809, 3.015, 6.461], [9.436, 11.116, 0.272], [0.204, 7.981, 5.691], [8.016, 11.242, 5.154], [10.16, 1.434, 5.874], [0.545, 3.772, 3.948], [6.82, 9.893, 3.611], [4.169, 0.091, 1.708], [6.142, 1.163, 7.137], [9.742, 2.439, 11.216], [1.877, 4.818, 5.495], [3.728, 9.111, 11.424], [7.142, 9.745, 6.745], [9.97, 8.324, 2.716], [4.627, 7.702, 7.804], [4.475, 7.748, 5.377], [7.72, 5.915, 4.396], [8.3, 3.482, 7.165], [8.534, 11.352, 9.984], [8.358, 6.269, 8.915], [10.337, 3.211, 4.342], [10.276, 11.057, 5.471], [0.696, 10.394, 2.488], [9.411, 3.454, 2.166], [1.392, 11.489, 7.085], [6.616, 7.81, 9.12], [11.659, 10.018, 0.249], [4.38, 0.598, 9.911], [9.437, 4.946, 5.638], [3.393, 11.385, 11.643], [7.415, 2.725, 10.725], [0.719, 1.553, 3.368], [1.679, 2.641, 8.667], [11.068, 11.875, 3.404], [6.685, 0.822, 9.507], [11.753, 7.593, 11.557], [1.113, 11.702, 11.261], [0.237, 5.043, 2.108], [6.809, 8.002, 5.093], [11.779, 4.036, 8.741], [4.746, 4.227, 8.443], [10.243, 0.91, 9.491], [7.788, 1.696, 5.517], [8.985, 6.701, 11.113], [0.237, 8.332, 3.389], [3.439, 5.97, 4.06], [6.289, 2.903, 0.867]]}}, "run_times": ["melt and quenches on learned NEPs in LAMMPS, and an anneal on PET-MAD-S 1.6, 6 runs (103 to 104 atoms): 3,428 to 5,211 s each on 4 vCPUs (AMD EPYC).", "r²SCAN+rVV10 relaxation in VASP, 6 runs (103 to 104 atoms): 294 to 758 s each on 16 vCPUs (AMD EPYC, Intel Xeon).", "r²SCAN response to a field in VASP, 3 runs (103 to 104 atoms): 1,566 to 1,818 s each on 16 vCPUs (AMD EPYC).", "r²SCAN+rVV10 force constants in VASP, 3 runs (103 to 104 atoms): 551 to 918 s each on 16 vCPUs (AMD EPYC).", "r²SCAN+rVV10 elastic constants in VASP, 6 runs (103 to 104 atoms): 381 to 1,504 s each on 16 vCPUs (AMD EPYC, Intel Xeon).", "HSE06 levels in VASP, 4 runs (103 to 104 atoms): 56 to 80 s each on 16 vCPUs (AMD EPYC, Intel Xeon).", "r²SCAN optical spectrum in VASP, 4 runs (103 to 104 atoms): 278 to 513 s each on 16 vCPUs (AMD EPYC, Intel Xeon).", "r²SCAN response to a field in VASP, with no result: 49 s on 16 vCPUs (Intel Xeon)."]}